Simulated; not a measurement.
{"material": "amorphous Zr₀.₇Y₀.₃O₁.₈₅ on Si", "family": "amorphous insulators on silicon, germanium and other cubic channels", "design": {"channel": "Si", "host": "Zr", "guest": "Y", "share": 0.3, "nitrogen": 0}, "what": "one cell of amorphous Zr₀.₇Y₀.₃O₁.₈₅", "formula": "Y10Zr24O63", "method": "Quenched from the melt with the learned potential PET-MAD, which also gave the vibrations, and relaxed with its cell in r²SCAN (our DFT code). The gap with vibrations is from one snapshot, so its difference from the gap at rest is noisy. A gap is at Γ. It passes over one filled level for every 20 anions, and up to as many empty ones that are spread over fewer than ten atoms. The optical permittivity is from r²SCAN in VASP.", "check_against_measurements": {"summary": "This method failed its check, against internal photoemission from one group on 12 channels and photoemission from seven groups on silicon. Between channels, a change in the insulator's conduction edge over the channel's valence edge was 0.68 eV off (root mean square), where 0.5 was allowed and predicting no change gives 0.70. A change of insulator was 0.69 eV off for electrons, against 0.64, and 0.87 for holes, against 0.92. Without silica, both were about twice as far off as predicting no change. Against internal photoemission, the conduction edges of insulators other than silica lay 0.5 eV too low on silicon, on average, and 0.5 eV too high on germanium. Barriers for holes were 0.7 eV too high on average, and Al₂O₃'s and HfO₂'s on silicon 0.9 to 2.3 eV too high. Nine of the alloy channels weren't compared, SiGe among them. The channel's gap, which the barrier for electrons subtracts, is unchecked, as are the density, the permittivity and the bonds.", "properties": {}}, "caveats": ["By our own rule, a cell is partly crystallised if its cations' strongest Bragg peak is over half a perfect crystal's. Glassy ones have 0.15 to 0.4 of it, and some lie between.", "The hybrid's gaps of these glasses can miss those of real films by about 2 eV either way. Silica's is 9.9 eV against a measured 8.9 (Afanas'ev and Stesmans, 2000)."], "quench_ps": 13.8, "partly_crystallised": false, "density_g_cm3": 5.32, "optical_permittivity_zz": 4.431, "gap_ev": {"r2scan": 4.151, "hse06": 5.217, "dielectric_dependent_pbe0": 5.752, "dielectric_dependent_pbe0_with_vibrations": 5.609}, "cations": {"Y": {"anions_around": 6.8, "median_bond_angstrom": 2.313}, "Zr": {"anions_around": 6.583, "median_bond_angstrom": 2.129}}, "largest_force_left_ev_angstrom": 0.041, "structure_from_learned_potential": {"lattice_angstrom": [[10.936, 0.0, 0.0], [0.0, 10.936, 0.0], [0.0, 0.0, 10.936]], "sites_fractional": [["Y", 0.3153, 0.4465, 0.7512], ["O", 0.3654, 0.4491, 0.5638], ["O", 0.971, 0.6951, 0.7483], ["O", 0.8875, 0.3729, 0.5846], ["Zr", 0.1512, 0.2629, 0.9392], ["Zr", 0.1262, 0.7339, 0.6385], ["Zr", 0.5992, 0.0714, 0.4447], ["Zr", 0.826, 0.8025, 0.9125], ["O", 0.887, 0.4836, 0.8036], ["O", 0.388, 0.621, 0.1385], ["O", 0.0744, 0.4578, 0.2696], ["Zr", 0.7882, 0.8777, 0.2455], ["O", 0.8573, 0.9357, 0.7774], ["O", 0.9096, 0.2667, 0.322], ["O", 0.2467, 0.907, 0.4201], ["Zr", 0.8573, 0.5718, 0.6348], ["Zr", 0.6224, 0.7514, 0.4675], ["O", 0.1829, 0.3121, 0.121], ["Y", 0.5503, 0.9367, 0.0134], ["O", 0.1751, 0.5795, 0.0304], ["O", 0.8532, 0.2162, 0.7603], ["O", 0.7565, 0.7345, 0.612], ["O", 0.9383, 0.6544, 0.9939], ["O", 0.8113, 0.2254, 0.0899], ["Zr", 0.2663, 0.4758, 0.1778], ["Y", 0.5062, 0.2514, 0.9201], ["O", 0.2724, 0.6898, 0.5384], ["O", 0.6353, 0.8562, 0.8333], ["Zr", 0.2898, 0.7368, 0.9975], ["Y", 0.031, 0.6454, 0.1807], ["Y", 0.026, 0.2434, 0.6555], ["O", 0.2467, 0.0949, 0.0157], ["O", 0.2323, 0.9009, 0.6862], ["O", 0.7174, 0.0498, 0.6029], ["Y", 0.3415, 0.7853, 0.2776], ["Y", 0.3329, 0.1854, 0.2017], ["O", 0.7319, 0.8696, 0.0657], ["Zr", 0.8617, 0.924, 0.5946], ["O", 0.4836, 0.4793, 0.8424], ["O", 0.1926, 0.8809, 0.9308], ["Zr", 0.8014, 0.4918, 0.9846], ["O", 0.0556, 0.5748, 0.551], ["O", 0.4398, 0.0195, 0.8528], ["O", 0.164, 0.8044, 0.1581], ["O", 0.5783, 0.2222, 0.7394], ["Zr", 0.1044, 0.9763, 0.0939], ["Zr", 0.7225, 0.5717, 0.2729], ["O", 0.0149, 0.8394, 0.5216], ["O", 0.1728, 0.0737, 0.2572], ["O", 0.8613, 0.4736, 0.1678], ["O", 0.4509, 0.6967, 0.9214], ["O", 0.9952, 0.399, 0.9889], ["Zr", 0.6603, 0.2233, 0.1869], ["O", 0.0244, 0.1563, 0.0456], ["Zr", 0.9585, 0.4102, 0.4161], ["Zr", 0.9763, 0.3076, 0.1562], ["O", 0.1243, 0.3882, 0.7919], ["O", 0.7331, 0.6407, 0.883], ["O", 0.2266, 0.6178, 0.3081], ["O", 0.317, 0.2608, 0.8482], ["O", 0.4762, 0.0266, 0.5977], ["O", 0.6507, 0.2521, 0.4979], ["O", 0.8673, 0.7135, 0.2525], ["O", 0.692, 0.0613, 0.2757], ["O", 0.6507, 0.3826, 0.985], ["Zr", 0.258, 0.0217, 0.8361], ["O", 0.2077, 0.6307, 0.7913], ["Y", 0.8678, 0.1037, 0.9236], ["Y", 0.5104, 0.3823, 0.4257], ["O", 0.6356, 0.3883, 0.2639], ["Zr", 0.0803, 0.9865, 0.3989], ["O", 0.4902, 0.8816, 0.4052], ["Zr", 0.5119, 0.532, 0.0214], ["O", 0.9538, 0.9244, 0.0002], ["O", 0.3268, 0.3906, 0.3291], ["O", 0.5833, 0.5774, 0.4144], ["Zr", 0.6057, 0.0262, 0.7498], ["O", 0.6468, 0.7524, 0.2797], ["O", 0.389, 0.8651, 0.1033], ["Zr", 0.2231, 0.5087, 0.4623], ["O", 0.6844, 0.49, 0.6622], ["O", 0.6675, 0.5903, 0.0959], ["O", 0.5125, 0.1473, 0.0992], ["O", 0.4077, 0.3864, 0.0787], ["O", 0.7493, 0.8983, 0.4368], ["O", 0.986, 0.0728, 0.5354], ["Y", 0.5818, 0.6582, 0.7619], ["O", 0.9689, 0.9466, 0.2605], ["O", 0.4802, 0.1791, 0.3491], ["Zr", 0.0497, 0.5547, 0.8698], ["O", 0.1037, 0.1291, 0.8091], ["O", 0.1187, 0.3492, 0.5007], ["Zr", 0.3701, 0.8794, 0.559], ["O", 0.8332, 0.5478, 0.4331], ["O", 0.6656, 0.0866, 0.9167], ["Zr", 0.7212, 0.306, 0.6615], ["O", 0.5003, 0.7596, 0.6118]]}, "structure_after_r2scan": {"lattice_angstrom": [[10.603, -0.123, -0.286], [-0.123, 10.644, -0.749], [-0.286, -0.749, 11.365]], "sites_fractional": [["Y", 0.3303, 0.3606, 0.7035], ["O", 0.3677, 0.4459, 0.5433], ["O", 0.9599, 0.6577, 0.7579], ["O", 0.8855, 0.3713, 0.5967], ["Zr", 0.1625, 0.2724, 0.9457], ["Zr", 0.1323, 0.7057, 0.6558], ["Zr", 0.556, 0.0986, 0.4701], ["Zr", 0.8173, 0.7945, 0.9204], ["O", 0.8619, 0.4517, 0.8154], ["O", 0.4078, 0.654, 0.1111], ["O", 0.0927, 0.4367, 0.3208], ["Zr", 0.7841, 0.8866, 0.2576], ["O", 0.8368, 0.9331, 0.7791], ["O", 0.9022, 0.2559, 0.3024], ["O", 0.2128, 0.9211, 0.4099], ["Zr", 0.8354, 0.5801, 0.6161], ["Zr", 0.6192, 0.7904, 0.471], ["O", 0.1945, 0.3425, 0.1247], ["Y", 0.5481, 0.9312, 0.0091], ["O", 0.1779, 0.5717, 0.0248], ["O", 0.8329, 0.1878, 0.7472], ["O", 0.7293, 0.736, 0.6202], ["O", 0.9296, 0.644, 0.9952], ["O", 0.8041, 0.2589, 0.0813], ["Zr", 0.3134, 0.5014, 0.1555], ["Y", 0.5181, 0.2267, 0.9317], ["O", 0.2723, 0.7017, 0.5304], ["O", 0.6419, 0.8374, 0.8437], ["Zr", 0.2769, 0.7399, 0.9825], ["Y", 0.0399, 0.6559, 0.1795], ["Y", 0.0076, 0.2239, 0.6682], ["O", 0.2607, 0.1187, 0.0155], ["O", 0.2138, 0.8961, 0.6868], ["O", 0.6767, 0.9911, 0.5816], ["Y", 0.3424, 0.8217, 0.2584], ["Y", 0.353, 0.2091, 0.2008], ["O", 0.7307, 0.8635, 0.0765], ["Zr", 0.8713, 0.9096, 0.6022], ["O", 0.4545, 0.4915, 0.8036], ["O", 0.1893, 0.8932, 0.9291], ["Zr", 0.8062, 0.4731, 0.9928], ["O", 0.1047, 0.5231, 0.5558], ["O", 0.4452, 0.0019, 0.8463], ["O", 0.1593, 0.8134, 0.1369], ["O", 0.5739, 0.1904, 0.7456], ["Zr", 0.1161, 0.9906, 0.0865], ["Zr", 0.7333, 0.5824, 0.2799], ["O", 0.9789, 0.7587, 0.5742], ["O", 0.1925, 0.0964, 0.2491], ["O", 0.896, 0.4879, 0.1705], ["O", 0.449, 0.7242, 0.9136], ["O", 0.9969, 0.3796, 0.9794], ["Zr", 0.7018, 0.2152, 0.2176], ["O", 0.0325, 0.1627, 0.0565], ["Zr", 0.9739, 0.3814, 0.4432], ["Zr", 0.9931, 0.3248, 0.1657], ["O", 0.1397, 0.377, 0.7881], ["O", 0.6916, 0.6249, 0.9051], ["O", 0.2372, 0.6373, 0.2843], ["O", 0.3182, 0.2215, 0.8343], ["O", 0.4, 0.0831, 0.5752], ["O", 0.6395, 0.2609, 0.5432], ["O", 0.8714, 0.7173, 0.253], ["O", 0.6886, 0.0577, 0.3117], ["O", 0.6521, 0.3796, 0.9041], ["Zr", 0.2589, 0.025, 0.8358], ["O", 0.1962, 0.6484, 0.8151], ["Y", 0.8769, 0.109, 0.9188], ["Y", 0.5448, 0.4066, 0.4476], ["O", 0.6647, 0.3848, 0.2891], ["Zr", 0.0864, 0.0561, 0.3903], ["O", 0.4713, 0.8988, 0.4134], ["Zr", 0.5272, 0.5575, 0.9758], ["O", 0.949, 0.9285, 0.9944], ["O", 0.3697, 0.4254, 0.3035], ["O", 0.5979, 0.6022, 0.422], ["Zr", 0.6173, 0.9952, 0.7511], ["O", 0.6347, 0.7583, 0.281], ["O", 0.3797, 0.9045, 0.1041], ["Zr", 0.2459, 0.5273, 0.4322], ["O", 0.6639, 0.4996, 0.6455], ["O", 0.6649, 0.5409, 0.1088], ["O", 0.5387, 0.1563, 0.1135], ["O", 0.424, 0.402, 0.0349], ["O", 0.7929, 0.8578, 0.4365], ["O", 0.9924, 0.0361, 0.5508], ["Y", 0.555, 0.667, 0.7365], ["O", 0.9653, 0.9755, 0.2623], ["O", 0.4742, 0.2026, 0.359], ["Zr", 0.0425, 0.5363, 0.8675], ["O", 0.0825, 0.1257, 0.825], ["O", 0.0964, 0.241, 0.4907], ["Zr", 0.3368, 0.904, 0.5524], ["O", 0.8517, 0.5342, 0.4367], ["O", 0.6726, 0.0761, 0.9223], ["Zr", 0.7111, 0.3255, 0.7197], ["O", 0.4971, 0.8284, 0.6304]]}, "run_times": ["r²SCAN and HSE06 on the channel's crystal in our DFT code (8 atoms): 26 s on 16 vCPUs (Intel Xeon).", "melt, quench and vibrations of the glass with PET-MAD, 6 runs (97 atoms): 1,928 to 1,986 s each on 4 vCPUs (AMD EPYC).", "r²SCAN relaxation of the glass in our DFT code, 6 runs (97 atoms): 87 to 364 s each on 16 vCPUs (AMD EPYC, Intel Xeon).", "levels of the glass in our DFT code, once with HSE06 and twice with dielectric-dependent PBE0, 6 runs (97 atoms): 186 to 723 s each on 16 vCPUs (AMD EPYC, Intel Xeon).", "melt and quench of the insulator on the channel with PET-MAD, 10 runs (218 atoms): 582 to 1,185 s each on 16 vCPUs (AMD EPYC, Intel Xeon).", "r²SCAN relaxation of the stack in our DFT code, 10 runs (218 atoms): 94 to 195 s each on 16 vCPUs (AMD EPYC, Intel Xeon)."]}